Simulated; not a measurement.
{"formula": "K3TaPo2Se2", "space_group": "Fmm2", "property": "effective masses", "method": {"name": "r²SCAN+rVV10 without spin–orbit coupling or phonons, as the bare bands' conductivity masses, averaged over each edge's carriers at 300 K", "program": "The DFT code and BoltzTraP2 26.3.1", "known_error": "Without spin–orbit coupling, masses in compounds of Tl, Pb, Bi, Po or At can be far off, and in our tests on two lead chalcogenides were about four times the measured ones or more."}, "notes": ["A carrier's mass is the harmonic mean over directions.", "The distance to the next band is the least at one k-point, among the states within 0.1 eV of the edge.", "Spin–orbit coupling on its heavy atoms can change the masses markedly.", "Coordinates of k are in the reciprocal axes of the conventional cell.", "The remaining notes are on the crystal's structure and ground state.", "Nearly all the compounds of Po from which the hull is built are copies of like elements' compounds, so a missing competing phase is likelier than usual.", "Without spin–orbit coupling, the gap in r²SCAN+rVV10 of a compound of Pb, Bi or Po can be far wider than the real one, as it is in PbTe and Bi₂Te₃.", "With spin–orbit coupling a gap in r²SCAN+rVV10 is usually too narrow, so it needn't be nearer the real one than the gap without."], "structure": {"cell": {"a": 11.049, "b": 12.301, "c": 8.581}, "sites": [["K", "4a", 0, 0, 0], ["K", "8b", 0.25, 0.25, 0.0915], ["Ta", "4a", 0, 0, 0.5222], ["Po", "8c", 0, 0.1841, 0.3432], ["Se", "8d", 0.1752, 0, 0.6829]], "relaxed_in": "r²SCAN+rVV10", "starting_structure": "a guess, made by putting other elements into another crystal's structure, with its cell estimated from like compounds, by learned potentials and a fit to DFT's volumes"}, "values": {"electron_mass_mₑ": 1.1, "electron_masses_by_direction_mₑ": {"along b": 0.58, "along a": 1.4, "along c": 2.3}, "electron_density_of_states_mass_mₑ": 1.2, "effective_density_of_conduction_states_at_300_K_per_cm3": 3.3e+19, "conduction_bottom_at": "zone-boundary point k = (0, 0, 1)", "distance_to_the_next_conduction_band_eV": 0.13, "hole_mass_mₑ": 0.71, "hole_masses_by_direction_mₑ": {"along b": 0.43, "along c": 0.63, "along a": 3.2}, "hole_density_of_states_mass_mₑ": 0.89, "effective_density_of_valence_states_at_300_K_per_cm3": 2.1e+19, "valence_top_at": "zone-boundary point k = (0, 0, 1)", "distance_to_the_next_valence_band_eV": 0.3}, "ground_state": {"method": "r²SCAN+rVV10", "program": "dft", "energy_above_hull_meV_per_atom": 38, "magnetic_order": "none"}, "run_times": {"this_property": ["r²SCAN+rVV10 single point with band energies, 2 runs (8 atoms, 32 k-points): 65 s (bands at 42 k-points) and 96 s (bands at 57 k-points) on 4 vCPUs (Intel Xeon).", "r²SCAN+rVV10 single point with band energies, 4 runs (8 atoms, 32 k-points): from 30 s (bands at 320 k-points) to 64 s (bands at 226 k-points) on 16 vCPUs, summing to 3.5 min.", "BoltzTraP2, band interpolation and Boltzmann transport (8 atoms, 5 bands, 447 irreducible k-points): 13 s on 4 vCPUs (AMD EPYC).", "Together these used 67 vCPU-minutes."]}}